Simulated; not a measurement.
{"formula": "Ba3OSe2", "space_group": "C2/c", "property": "large polarons", "method": {"name": "r²SCAN+rVV10, by Fröhlich's model and Feynman's solution of it, from the band masses, the Born charges and the vibrations at Γ, with the response to a field in r²SCAN", "program": "dft", "known_error": "In our tests on six simple semiconductors and halides, the electrons' coupling lay within 20% of the value that follows from measurements in five (listed by Devreese, arXiv:cond-mat/0004497) and was half of it in CuCl (whose measured phonon we took from memory), and holes, edges of d or f bands and compounds of Pb, Bi or Po weren't tested."}, "notes": ["Spin–orbit coupling is left out. Where an edge is made of the levels of Se, other than s levels, it can change that carrier's mass severalfold, and the other values change with the mass.", "Masses are in electron masses, at the polar phonons' energy from each band edge, and α is the Fröhlich coupling. The model leaves out short-range forces, which can trap a carrier whatever its α.", "Here k is in the reciprocal vectors of the cell that is given.", "The remaining notes are on the crystal's structure and ground state.", "The gap in r²SCAN+rVV10 is typically 20 to 30% too narrow, by our tests."], "structure": {"cell": {"a": 7.007, "b": 14.212, "c": 15.691, "beta": 94.71}, "sites": [["Ba", "4e", 0, 0.0137, 0.25], ["Ba", "4e", 0, 0.4003, 0.25], ["Ba", "8f", 0.185, 0.3245, 0.8684], ["Ba", "8f", 0.2363, 0.0975, 0.5318], ["O", "8f", 0.2224, 0.4958, 0.8416], ["Se", "8f", 0.2203, 0.2069, 0.3427], ["Se", "8f", 0.241, 0.1019, 0.9273]], "relaxed_in": "r²SCAN+rVV10", "starting_structure": "a calculated one from the Alexandria database"}, "values": {"electron_frohlich_coupling": 4.31, "electron_polaron_binding_meV": 122, "electron_polaron_mass_m_e": null, "hole_frohlich_coupling": null, "hole_polaron_binding_meV": null, "hole_polaron_mass_m_e": null, "mean_longitudinal_polar_phonon_meV": 26}, "ground_state": {"method": "r²SCAN+rVV10", "program": "dft", "energy_above_hull_meV_per_atom": 71, "magnetic_order": "none"}, "notes_on_the_results": {"notes": ["ε∞ is 4.48 and ε₀ is 14.2, and 1/ε∞ − 1/ε₀, as a mean over directions, is 0.152. The longitudinal polar modes that screen most lie between 15 and 50 meV. One mean stands for them only roughly.", "Electrons, at a point near k = (0, 0.8, 0): the conductivity mass is 1.3, and α uses ⟨√m⟩² = 1.5. Summed over the polar modes, α is 4.31, and with a mean phonon of 27 meV the length √(ħ/2mω) is 9.8 Å. The polaron is bound by 122 meV, and its mass is 4.9. With the band's anisotropy, the coupling adds to the polaron's mass, to first order, as α = 5.35 would in a round band. By direction and band, the masses run from about 0.70 to 7.3 or more, so one mass stands for them only roughly. The band is no ellipsoid, and by a rough estimate its warping could change the polaron's mass by over a fifth. So the polaron's mass counts as no value.", "Holes, at the zone-boundary point k = (0, 1, 0): by our interpolation, one of their bands is flat, or curves the other way, in some direction, so no mass is given, and the model isn't applied.", "Each band within 0.12 eV of an edge is calculated out to 0.4 Å⁻¹ from it, and interpolated smoothly between the calculated directions. The conductivity mass is from the carriers' mean squared speed in those bands, by Boltzmann's weights. Their kT is set to two fifths of the phonons' energy, so that a parabolic band's current would be carried at that energy.", "For the coupling and the range of masses, a band is taken as a parabola in each direction, which understates α and the polaron's mass where it flattens further out. Where it doesn't reach the phonons' energy, the parabola is fitted where it comes nearest to that, and is rough. In the coupling, a split-off band counts by its Boltzmann factor at 300 K, or is left out if it's over 0.04 eV away and flat in some direction. A polaron's mass is the conductivity mass times the factor that Feynman's whole solution gives for the ellipsoid that best fits its band."]}, "run_times": {"this_property": ["r²SCAN+rVV10 finite-difference Γ-point phonons with their ground state (24 atoms, 24 k-points): 27 min on 16 vCPUs (Intel Xeon).", "r²SCAN DFPT permittivity and Born charges with their ground state (24 atoms, 24 k-points, further k-points of its own for the field's response): 71 s on 16 vCPUs (Intel Xeon).", "r²SCAN+rVV10 single point with band energies, 4 runs (24 atoms, 16 k-points): from 9 s (bands at 15 k-points) to 98 s (bands at 196 k-points) on 16 vCPUs, summing to 3.8 min.", "r²SCAN+rVV10 single point with band energies (24 atoms, 16 k-points, bands at 197 k-points): 78 s on 16 vCPUs (Intel Xeon).", "Together these used 8.8 vCPU-hours."]}}